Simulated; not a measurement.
{"formula": "Sr2Zr3O8", "space_group": "C2/m", "property": "point defect", "of": {"defect": "N on O's site", "site": ["O", "4i", 0.0966, 0, 0.4079]}, "method": {"name": "r²SCAN supercell at one k-point, searched from several starting structures in PBEsol, relaxed in VASP, given its energies by single points in our DFT code, corrected for its size, and set against HSE06's band edges", "program": "VASP 6.6.1 for the supercells' structures, with our DFT code for their energies, our DFT code for the band edges and the permittivity, and pydefect 0.10.1 for the correction", "known_error": "Twenty-four acceptors' levels were 0.26 eV from measured ones on average, and mostly too deep; formation energies were 0.5 eV off for Schottky and Frenkel pairs, nearly all in halides, and a like calculation of neutral oxygen vacancies was 0.8 eV off. All those tests but the oxygen vacancies' had VASP's energies for the supercells, and not our DFT code's. The cells weren't relaxed again in our DFT code, which would usually change the energies only slightly. A capture's relaxation and emission peak are more sensitive to that."}, "notes": ["The remaining notes are on the crystal's structure and ground state.", "The gap in r²SCAN is typically 20 to 30% too narrow, by our tests."], "caution": "Some of these results are doubtful; see the notes after them.", "structure": {"cell": {"a": 11.857, "b": 6.581, "c": 5.492, "beta": 110.93}, "sites": [["Sr", "4i", 0.2801, 0, 0.842], ["Zr", "2a", 0, 0, 0], ["Zr", "4h", 0, 0.2631, 0.5], ["O", "4i", 0.0966, 0, 0.4079], ["O", "4i", 0.3972, 0, 0.5465], ["O", "8j", 0.1037, 0.2163, 0.8916]], "relaxed_in": "r²SCAN", "starting_structure": "a guess, made by putting other elements into a structure that a learned potential had relaxed, and scaling its cell"}, "values": {"host_band_gap_eV": 5.5, "stable_charges": null, "transition_levels": [{"charges": "+3/+2", "above_valence_band_eV": null, "below_conduction_band_eV": null}, {"charges": "+2/0", "above_valence_band_eV": null, "below_conduction_band_eV": null}, {"charges": "0/-1", "above_valence_band_eV": 2.04, "below_conduction_band_eV": 3.46}], "formation_energy_with_fermi_level_at_valence_band_top_eV": {"+3": null, "+2": null, "+1": null, "0": 2.34, "-1": 4.39}, "formation_energy_with_fermi_level_in_mid_gap_eV": 1.64, "growth_for_these_energies": {"favours_the_defect": "most", "chemical_potentials_from_elements_at_0_K_eV": {"N": -1.03, "O": -4.18}, "in_equilibrium_with": ["the phases into which the crystal would decompose, in its place", "N₂ gas at 1000 K and 1 bar", "solid SrZrO₃ from the Materials Project", "solid Sr₂Zr₇O₁₆ from the Materials Project", "solid Zr₂ON₂ from the Materials Project"]}, "unpaired_electrons": {"+3": null, "+2": null, "0": 1, "-1": 0}, "capture_of_a_carrier": {"charge_before": 0, "captures": "electron", "zero_phonon_line_eV": 3.46, "relaxation_energy_eV": 1.28, "mean_phonon_energy_meV": 56, "huang_rhys_factor": null, "classical_barrier_to_nonradiative_capture_eV": null, "emission_peak_if_radiative_eV": 2.18, "emission_width_at_300_K_eV": 0.71}}, "ground_state": {"method": "r²SCAN", "program": "our DFT code", "energy_above_hull_meV_per_atom": 62, "magnetic_order": "none"}, "notes_on_the_results": {"notes": ["Charges from +3 to −1 were calculated, in a supercell of 65 atoms whose images lie 10.0 Å apart. There, at one mean-value k-point, away from Γ, VASP relaxed 21 defect structures with PBEsol, and then, with r²SCAN, the best at each charge that the defect held. A relaxation stops, often at its first step in the second functional, once it is predicted to gain under 4 meV more in the first or 8 meV in the second, and that gain is counted. One that runs out of steps may have up to 50 meV left. The size correction (after Kumagai and Oba) uses a static permittivity of 9.8 to 19.8 by axis. Of three sites it is on the one that is lowest at a charge of −1, by 0.21 and 0.41 eV in PBEsol. Its other charges were started only there, and on another site its levels may differ.", "Aligned by the mean electrostatic potential, HSE06's valence-band top lies 0.73 eV below r²SCAN's, and its conduction-band bottom 0.35 eV above r²SCAN's, whose gap is 4.42 eV with the supercell's settings. Unless it is said below, a deep level stays put while those edges move, so its depth changes by that edge's shift.", "The formation energies and levels are from single points in our DFT code with r²SCAN, at the same k-point, on the structures that VASP relaxed: the perfect cell's and the defect's at charges of +3, +2, +1, 0 and −1. The elements' energies are our DFT code's too, as the chemical potentials are. The structures, the spins, the orbitals that decide which states count and the relaxation that follows a capture are VASP's. So are r²SCAN's own gap and band edges above, and the energy by which the perfect crystal traps a carrier, which therefore compares only roughly with the energies here.", "A charge between +2 and 0 may be stable too.", "At a charge of −1, it has 3 Zr at 2.07 to 2.16 Å and 1 Sr at 2.59 Å, where O had 3 Zr at 2.12 to 2.23 Å and 1 Sr at 2.59 Å. At a charge of 0, with one unpaired electron and 75% of the atoms' spin on one N, it has 3 Zr at 2.19 to 2.29 Å and 1 Sr at 2.62 Å, where O had 3 Zr at 2.12 to 2.23 Å and 1 Sr at 2.59 Å. At a charge of +2, with one unpaired electron and 63% of the atoms' spin on one N, it has 1 O at 1.41 Å and 2 Zr at 2.18 Å, where O had 3 Zr at 2.12 to 2.23 Å and 1 Sr at 2.59 Å (of which 1 Sr is now 3.14 Å away and 1 Zr is now 2.80 Å away), and lies 0.7 Å off the site, and one O atom has moved 0.7 Å towards the defect's site. At a charge of +3, it has 1 O at 1.27 Å and 2 Zr at 2.14 to 2.18 Å, where O had 3 Zr at 2.12 to 2.23 Å and 1 Sr at 2.59 Å (of which 1 Sr is now 4.04 Å away and 1 Zr is now 3.28 Å away), and lies 1.6 Å off the site.", "These energies put the crystal 62 meV per atom above its competing phases of other formulas, so it is taken as level with them, which narrows the chemical potentials' range or fixes them.", "At a charge of 0 the defect can capture an electron from the conduction-band bottom, which frees 3.46 eV. The atoms then move, by 2.3 amu^½ Å in mass-weighted distance, and give 1.28 eV to phonons, so the emission peaks at 2.18 eV. Of that relaxation, 0.42 eV is the correction for the cell's size, mostly for the ions' polarisation beyond it. The motion and its forces are only those within the cell. By the forces that set off that motion, the phonons' mean energy is 56 meV. That makes the band 0.63 eV wide at half its height in the cold, and 0.71 eV at 300 K. The classical barrier to capture and the Huang–Rhys factor are too sensitive to the small forces that were left on the initial structure to be given. Any error in HSE06's gap passes into these energies. Stiff modes rule the phonons' mean energy, so a Huang–Rhys factor made from it would be a lower bound. The electron is taken from its band's edge, though by this method it first traps itself in this crystal, by 0.35 eV, which would lower the zero-phonon line by as much. In our tests in GaN, this method's emission peaks were 0.15 to 0.9 eV too low.", "N₂ and O₂ are taken as no richer than at 1000 K and 1 bar, and all else is at 0 K. With the Fermi level near enough to the valence-band top, or less than 1.12 eV below the conduction-band bottom, its energy is below zero, so it would form until it had pushed the Fermi level back. No growth is in equilibrium with so unstable a crystal. Its own atoms' chemical potentials are on average 0.06 eV higher than those that are used, and one element's may be many times that, which would shift the formation energies, but not the levels.", "By this method, the last hole at a charge of +3 is bound hardly more deeply, if at all, than one that traps itself in the perfect crystal, which gains 0.77 eV with its self-interaction avoided. So it may belong or pass to the host, and that charge may not be stable. Only the nearest neighbours are listed, so longer bonds may be left out. HSE06 often makes so wide a gap too narrow, by a few tenths of an eV or, in the widest, by over 2 eV, so levels may lie further from one edge or both than is given, and one just inside the true gap may be missed. The edges' error also passes into the formation energies of charged states, and of those with a shallow or localised carrier.", "With two or more holes, this defect may have a lower structure than the search found, since the atoms around it can then bond or move in more ways than were tried. So the values that this is likeliest to change aren't given, and the others are for the structures that were found."]}, "run_times": {"this_property": ["Our DFT code, r²SCAN single point (13 atoms, 48 k-points): 6 s on 4 vCPUs (AMD EPYC).", "Our DFT code, HSE06 single point with band energies (13 atoms, 30 k-points, bands at 6 k-points): 82 s on 16 vCPUs (AMD EPYC).", "Our DFT code, r²SCAN single point with band energies (13 atoms, 100 k-points, bands at 4 k-points): 10 s on 4 vCPUs (AMD EPYC).", "Our DFT code, r²SCAN DFPT Γ-point phonons, permittivity and Born charges with their ground state (13 atoms, 48 k-points, further k-points of its own for the field's response): 20 s on 16 vCPUs (AMD EPYC).", "pydefect, finite-size charge corrections, 25 runs: 2 to 3 s each on 4 vCPUs (AMD EPYC), summing to 59 s.", "Our DFT code, r²SCAN single point, 6 runs (65 atoms, 1 k-point): from 10 s to 51 s (spin-polarised) on 4 vCPUs (Intel Xeon), summing to 3.5 min.", "Its runs, timed or not, include those on the perfect crystal, and any on an element, but not those behind its hull of competing phases."]}}